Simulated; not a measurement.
{"formula": "Er3NiAl3Ge2", "space_group": "P-62m", "property": "Raman spectrum", "method": {"name": "harmonic modes at Γ, from force constants by perturbation theory in r²SCAN", "program": "Our DFT code, with our own scripts for the modes and their symmetries", "known_error": "In our tests on 8 metals, half of 23 measured Raman lines were met within 2.1%, but three were 13 to 15% off."}, "notes": ["Only a few kinds of bond are examined in naming a mode's motion, so it may also stretch others.", "The lines' areas aren't calculated.", "The k-points can move a metal's low modes far: in our tests a denser mesh raised one by half in one metal, and made a large imaginary one real in another.", "Our tests of these vibrations against measurement had no crystal with a partly filled 4f shell in the core.", "The remaining notes are on the crystal's structure and ground state.", "Er is calculated as trivalent, with its 4f electrons held in the core, so their moment and levels are left out. Its PAW file is pslibrary's, regenerated with an added f projector that was set by agreement with VASP."], "caution": "Some of these results are doubtful; see the notes after them.", "values": {"lines_allowed_by_symmetry": 10, "strongest_line_cm-1": null, "strongest_line_percent_of_area": null, "strongest_line_efficiency_1e-9_per_cm_per_sr": null, "total_efficiency_1e-9_per_cm_per_sr": null, "lines": [{"frequency_cm-1": 101, "symmetry": "E′", "kinetic_energy_and_motion": "Er 77%"}, {"frequency_cm-1": 104, "symmetry": "A1′", "kinetic_energy_and_motion": "Er 100%"}, {"frequency_cm-1": 122, "symmetry": "E″", "kinetic_energy_and_motion": "Er 100%"}, {"frequency_cm-1": 147, "symmetry": "E′", "kinetic_energy_and_motion": "Ni 56%, Er 19%, Ge 18%"}, {"frequency_cm-1": 163, "symmetry": "E′", "kinetic_energy_and_motion": "Ge 71%, Er 21%"}, {"frequency_cm-1": 172, "symmetry": "E′", "kinetic_energy_and_motion": "Ge 65%, Ni 18%"}, {"frequency_cm-1": 229, "symmetry": "E′", "kinetic_energy_and_motion": "Al 80%; stretches Al–Ge"}, {"frequency_cm-1": 237, "symmetry": "E″", "kinetic_energy_and_motion": "Al 100%"}, {"frequency_cm-1": 266, "symmetry": "E′", "kinetic_energy_and_motion": "Al 90%; stretches Al–Ge"}, {"frequency_cm-1": 350, "symmetry": "A1′", "kinetic_energy_and_motion": "Al 100%; stretches Al–Ge"}], "optical_modes_by_where_symmetry_allows_them": {"Raman": "2A1′ + 2E″", "infrared": "3A2″", "Raman and infrared": "6E′", "neither Raman nor infrared": "A1″ + 2A2′"}}, "structure": {"cell": {"a": 6.851, "c": 4.128}, "sites": [["Er", "3f", 0.4034, 0, 0], ["Ni", "1a", 0, 0, 0], ["Al", "3g", 0.7718, 0, 0.5], ["Ge", "2d", "1/3", "2/3", 0.5]], "relaxed_in": "r²SCAN", "starting_structure": "a measured one from the Crystallography Open Database"}, "ground_state": {"method": "r²SCAN", "program": "our DFT code", "energy_above_hull_meV_per_atom": 0, "magnetic_order_without_4f_moments": "none"}, "notes_on_the_results": {"notes": ["In r²SCAN the crystal has no gap, so any laser would be in resonance.", "A separate calculation of its harmonic spectrum, by frozen waves, found no imaginary mode at its own wavevectors."]}, "run_times": {"this_property": ["Our DFT code, r²SCAN DFPT Γ-point phonons with their ground state (9 atoms, 768 k-points): 8.0 min on 16 vCPUs (AMD EPYC)."]}}